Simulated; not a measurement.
{"formula": "Rb3TiCl6", "space_group": "C2/c", "property": "electric field gradients and quadrupole couplings", "method": {"name": "r²SCAN+U+rVV10 (U = 1.4 eV on Ti)", "program": "dft", "known_error": "In our tests on 74 crystals, none a known magnet or with a U, 83 quadrupole couplings lay typically 10% from the measured ones, but small ones can be far off, and in four salts with nearly degenerate d orbitals Fe's Mössbauer splittings were mostly 1.6 to 3 times too large."}, "notes": ["The gradients are for atoms at rest. Vzz is the tensor's principal value of largest size. A coupling is the size of eQVzz/h, for the isotope's tabulated quadrupole moment Q (Stone, IAEA, INDC(NDS)-0833, 2021). A site's number counts its element's sites in the structure's order.", "The gradients are those of the magnetic state, whose order, uneven filling of the orbitals or slight distortion can give a site a gradient or an asymmetry that the structure's symmetry forbids. Where it makes a site's atoms differ, the largest is given. An NQR line leaves out the hyperfine field of that order, which would split it.", "The remaining notes are on the crystal's structure and ground state.", "In our tests on five chlorides and bromides, the gap in r²SCAN with a U was up to 1.5 eV too narrow.", "r²SCAN+U+rVV10 can choose the wrong magnetic order, or give one to a crystal that really has none.", "A U can give moments to a compound with one d electron that really has none, as it does the metal SrVO₃, and VO₂, whose ions really pair."], "caution": "The crystal's structure or ground state is in some doubt; see the notes after the results.", "values": {"sites": {"Rb1": {"Vzz_1e21_V_per_m2": 1.82, "asymmetry": 0.53, "isotope": "87Rb", "quadrupole_coupling_size_MHz": 5.89, "highest_NQR_line_MHz": 3.08}, "Rb2": {"Vzz_1e21_V_per_m2": 1.85, "asymmetry": 0.5, "isotope": "87Rb", "quadrupole_coupling_size_MHz": 5.99, "highest_NQR_line_MHz": 3.12}, "Rb3": {"Vzz_1e21_V_per_m2": 2.48, "asymmetry": 0.74, "isotope": "87Rb", "quadrupole_coupling_size_MHz": 7.99, "highest_NQR_line_MHz": 4.35}, "Ti1": {"Vzz_1e21_V_per_m2": 8.03, "asymmetry": 0.08, "isotope": "49Ti", "quadrupole_coupling_size_MHz": 48.0, "highest_NQR_line_MHz": 10.3}, "Ti2": {"Vzz_1e21_V_per_m2": 6.93, "asymmetry": 0.16, "isotope": "49Ti", "quadrupole_coupling_size_MHz": 41.4, "highest_NQR_line_MHz": 8.84}, "Cl1": {"Vzz_1e21_V_per_m2": 6.75, "asymmetry": 0.07, "Vzz_axis": "towards a neighbouring Ti", "isotope": "35Cl", "quadrupole_coupling_size_MHz": 13.3, "highest_NQR_line_MHz": 6.67}, "Cl2": {"Vzz_1e21_V_per_m2": 6.73, "asymmetry": 0.06, "Vzz_axis": "towards a neighbouring Ti", "isotope": "35Cl", "quadrupole_coupling_size_MHz": 13.3, "highest_NQR_line_MHz": 6.66}, "Cl3": {"Vzz_1e21_V_per_m2": 7.17, "asymmetry": 0.24, "Vzz_axis": "towards a neighbouring Ti", "isotope": "35Cl", "quadrupole_coupling_size_MHz": 14.2, "highest_NQR_line_MHz": 7.15}, "Cl4": {"Vzz_1e21_V_per_m2": 6.62, "asymmetry": 0.08, "Vzz_axis": "towards a neighbouring Ti", "isotope": "35Cl", "quadrupole_coupling_size_MHz": 13.1, "highest_NQR_line_MHz": 6.54}, "Cl5": {"Vzz_1e21_V_per_m2": 6.82, "asymmetry": 0.16, "Vzz_axis": "towards a neighbouring Ti", "isotope": "35Cl", "quadrupole_coupling_size_MHz": 13.5, "highest_NQR_line_MHz": 6.77}, "Cl6": {"Vzz_1e21_V_per_m2": 6.22, "asymmetry": 0.31, "Vzz_axis": "towards a neighbouring Ti", "isotope": "35Cl", "quadrupole_coupling_size_MHz": 12.3, "highest_NQR_line_MHz": 6.24}}}, "structure": {"cell": {"a": 25.073, "b": 7.639, "c": 12.23, "beta": 100.02}, "sites": [["Rb", "8f", 0.0508, 0.2541, 0.9311], ["Rb", "8f", 0.1543, 0.3173, 0.6463], ["Rb", "8f", 0.1616, 0.188, 0.2975], ["Ti", "4c", 0.25, 0.25, 0], ["Ti", "4e", 0, 0.215, 0.25], ["Cl", "8f", 0.0564, 0.2194, 0.429], ["Cl", "8f", 0.0555, 0.4449, 0.1823], ["Cl", "8f", 0.0565, 0.0211, 0.6905], ["Cl", "8f", 0.1743, 0.4434, 0.9215], ["Cl", "8f", 0.1815, 0.0444, 0.034], ["Cl", "8f", 0.2498, 0.1163, 0.8166]], "relaxed_in": "r²SCAN+U+rVV10 (U = 1.4 eV on Ti)", "starting_structure": "a calculated one from the Materials Cloud three-dimensional crystals database, as copied in the data set Massive Atomic Diversity"}, "ground_state": {"method": "r²SCAN+U+rVV10", "program": "dft", "energy_above_hull_meV_per_atom": 0, "magnetic_order": "ferromagnetic", "kind_of_order_is_decided_in_this_method": false}, "notes_on_the_results": {"notes": ["By Löwdin's projections, Cl1's p orbital along the axis of Vzz holds 1.78 electrons, and the two across it 1.91 each on average; Cl3's p orbital along the axis of Vzz holds 1.80 electrons, and the two across it 1.93 each on average; Cl5's p orbital along the axis of Vzz holds 1.78 electrons, and the two across it 1.92 each on average. These counts move charge from anions to cations, so they compare only between sites with like neighbours, and to about 0.03 electron. In our tests an imbalance of under 0.2 electron followed the gradient poorly.", "The remaining notes are on the crystal's structure and ground state.", "The magnetic order is undecided, since the lowest states are too close to rank with confidence.", "The gap depends on the order: in r²SCAN+U+rVV10 and on the same k-points, another state, with opposed spins and no net moment, has a gap that is 0.08 eV wider.", "The electrons with a U may settle in several states, and this is the lowest that a search found in this cell."]}, "run_times": {"this_property": ["r²SCAN+U+rVV10 single point with electric field gradients (40 atoms, 36 k-points, spin-polarised): 88 s on 16 vCPUs (AMD EPYC).", "r²SCAN+U+rVV10 single point (40 atoms, 36 k-points, spin-polarised): 1.7 min on 16 vCPUs (AMD EPYC).", "Together these used 51 vCPU-minutes."]}}